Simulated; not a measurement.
{"formula": "BaAg2GeSe4", "space_group": "I222", "property": "second-order optical susceptibility", "method": {"name": "r²SCAN perturbation theory to third order, for the electrons at low frequency with the ions held, on the structure from r²SCAN+rVV10", "program": "The DFT code, with our own scripts for the figures over directions", "known_error": "The error of these figures isn't known, since our tests against measurement counted no such run."}, "notes": ["The response has local fields but no excitons, and keeps r²SCAN's own gap, which is about 0.4 eV on its k-mesh, though a mesh can miss the band edges.", "The remaining notes are on the crystal's structure and ground state.", "r²SCAN+rVV10 puts Cu's and Ag's filled d levels too high, so such a compound's gap is typically 0.6 to 1.1 eV too narrow, and can close."], "caution": "Some of these results are doubtful; see the notes after them.", "structure": {"cell": {"a": 7.05, "b": 7.276, "c": 8.221}, "sites": [["Ag", "4i", 0, 0, 0.3148], ["Ba", "2b", 0.5, 0, 0], ["Ge", "2d", 0, 0.5, 0], ["Se", "8k", 0.1927, 0.3081, 0.8377]], "relaxed_in": "r²SCAN+rVV10", "starting_structure": "a measured one from the Crystallography Open Database"}, "values": {"powder_d_pm_per_V": null, "largest_d_with_pump_and_harmonic_polarised_alike_pm_per_V": null}, "ground_state": {"method": "r²SCAN+rVV10", "program": "dft", "energy_above_hull_meV_per_atom": 0, "magnetic_order": "none"}, "notes_on_the_results": {"notes": ["This run failed a check, so its figures are only in these notes, as calculated, and aren't given as values. In r²SCAN+rVV10 the least direct gap is only 0.39 eV, under our limit of 0.7 eV, below which a response of third order depends strongly on the gap, and may not be converged.", "d = χ⁽²⁾/2 in pm/V, with x, y and z along a, b and c: d₁₄ = +26.1, and symmetry gives the rest.", "Kurtz and Perry's root mean square over orientations, as for a powder, is 22.1 pm/V. With the pump and its harmonic polarised alike, d reaches 30.2 pm/V, at θ = 55° from z and φ = 45° from x.", "The electrons' refractive index at low frequency is 2.786 for light polarised along a, 2.681 along b and 2.528 along c. Miller's ratio, the powder's d over the cube of the mean susceptibility of 6.11, is 0.097 pm/V. The run bounds its own numerical error at 0.39 pm/V in an entry of d."]}, "run_times": {"this_property": ["r²SCAN DFPT Raman tensors and χ⁽²⁾ with their ground state (8 atoms, 4×4×4 k-mesh, 7×7×7 k-mesh for the density and further k-points of its own for the field's response): 5.1 min on 16 vCPUs (AMD EPYC)."]}}